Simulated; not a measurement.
{"formula": "Sc2MgIn", "space_group": "Cmcm", "property": "orbital make-up of the electronic states", "method": {"name": "r²SCAN, with Löwdin's projections of the states", "program": "our DFT code", "known_error": "In our tests on 61 crystals, our DFT code and VASP agreed within 0.05 eV on a centre and 1 point on a share nine times in ten, but another choice of orbitals often changes a share by 10 to 60% of itself, and typically moves a centre by 0.1 eV, or by 0.3 for an early metal's d and 0.7 for a metal's p."}, "notes": ["Our DFT code projects the states on free atoms' orbitals, made orthogonal by Löwdin's method, and our own script averages over energy, so counts and shares are approximate.", "A shell's centre is the mean energy of the middle 80% of its filled states, over all its element's atoms, and its marks are the means around their 10% and 90% points. Its count includes its share of the bonds, so a formally empty shell has one too.", "Energies are from the Fermi level, and states are counted down to −17 eV. A shell may have gaps between its marks, so its centre is a mean and needn't be a level. Weight in a distant band can pull a mark far out, and the centre too.", "Densities of states are of both spins, and are converged to about 5%, except beside narrow peaks and in dips. Those at the Fermi level are averaged over about 0.1 eV, so beside a steep edge they take in its tail.", "The rest of the states lies in shells that aren't named, such as most elements' outer s, or in no orbital, as between the atoms. Most metals' empty p shells aren't projected on, so their neighbours' counts and shares take in part of that weight.", "The d shell of Sc is wide enough to take in part of the neighbours' states, so its weight in the filled states and at the Fermi level can be too high.", "These states are calculated without spin–orbit coupling, which would split In 5p."], "caution": "The crystal's structure or ground state is in some doubt; see the notes after the results.", "values": {"filled_shells": {"Sc 3d": {"electrons_per_atom": 1.9, "centre_eV": -1.24, "lower_mark_eV": -3.7, "upper_mark_eV": -0.2}, "In 5s": {"electrons_per_atom": 1.3, "centre_eV": -5.9, "lower_mark_eV": -7.2, "upper_mark_eV": -3.2}, "In 5p": {"electrons_per_atom": 3.1, "centre_eV": -2.09, "lower_mark_eV": -4.2, "upper_mark_eV": -0.7}}, "states_at_the_fermi_level_per_eV_per_atom": 0.59, "mean_states_per_eV_per_atom_in_ranges_from_the_fermi_level": {"−1.5 to 0 eV": 0.71, "−0.3 to 0 eV": 0.71, "0 to 0.3 eV": 0.55, "0 to 1.5 eV": 0.93}, "shares_at_the_fermi_level_percent": {"Sc 3d": 81, "In 5p": 7, "the rest": 12}, "states_at_the_fermi_level_per_eV_per_atom_of_its_element": {"Sc 3d": 0.95, "In 5s": 0.005, "In 5p": 0.16}}, "structure": {"cell": {"a": 6.696, "b": 10.475, "c": 5.117}, "sites": [["Sc", "8g", 0.2443, 0.104, 0.25], ["Mg", "4c", 0, 0.36, 0.25], ["In", "4c", 0, 0.8455, 0.25]], "relaxed_in": "r²SCAN", "starting_structure": "a calculated one from the Open Quantum Materials Database"}, "ground_state": {"method": "r²SCAN", "program": "our DFT code", "energy_above_hull_meV_per_atom": 0, "magnetic_order": "antiferromagnetic"}, "notes_on_the_results": {"notes": ["Within 1.5 eV of the Fermi level the density of states, per eV and atom and averaged over about 0.1 eV, is highest (1.31) at +0.85 eV. Within 1.5 eV of the Fermi level it is lowest (0.48) at +0.30 eV.", "The remaining notes are on the crystal's structure and ground state.", "An estimate puts this formula's other structure higher. It rests on a stored DFT result in VASP's r²SCAN, shifted by a fit to the scale of our DFT code's r²SCAN. Only the shift depends on a structure that a learned potential relaxed.", "DFT often gives a metal weak moments that the real one lacks, so this one's may not be real.", "In its magnetic order, a distortion strains the crystal by up to 0.7% and shifts atoms by up to 0.02 Å, which is averaged out in the structure that is given."]}, "run_times": {"this_property": ["Our DFT code, r²SCAN single point with density of states (16 atoms, 7×7×7 k-mesh, 12×12×12 k-mesh for the density of states, spin-polarised): 2.8 min on 16 vCPUs (AMD EPYC)."]}}